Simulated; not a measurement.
{"title": "On fluorinated α-Al₂O₃(0001), with 15.3 F per nm², one Al atom takes 1 TMEDA", "sort": "ligand addition", "process": "A model of a step in thermal atomic layer etching. Materials and reagents are varied systematically, so this pair needn't be a known or workable etch.", "surface": "fluorinated α-Al₂O₃(0001), with 15.3 F per nm². The reacting atom is one of the top Al atoms, chosen for its bonds to F. It starts with 3 O and 3 F as neighbours, of which no F is terminal.", "notation": "Each energy is that of its equation's right side less the left, so it's negative where energy is released. What isn't in square brackets is a gas. TMEDA is tetramethylethylenediamine.", "series": [{"series": "On fluorides and fluorinated surfaces, a metal atom takes 1 TMEDA", "what_changes": "the surface", "here": "fluorinated α-Al₂O₃(0001), with 15.3 F per nm²"}, {"series": "On surfaces of Al₂O₃ that end in a halide, a metal atom takes 1 TMEDA", "what_changes": "the face or the site", "here": "fluorinated α-Al₂O₃(0001), with 15.3 F per nm²"}, {"series": "On fluorinated α-Al₂O₃(0001), with 15.3 F per nm², one Al atom takes 1 of a neutral base", "what_changes": "the ligand", "here": "TMEDA"}], "method": {"slab": "The slab was cut from the bulk crystal, with 4 Al–O₃–Al layers, of which the lowest is held. Each outer Al and its three O were replaced by three F. Its back has the same ending, which is held too. For this record DFT relaxed all but the 28 held atoms of the slab's 126 (Al₄₂O₄₂F₄₂), in a periodic cell of 12.58 by 12.58 Å at 120° (1.37 nm²) that is 25 Å high.", "dft": "Plane-wave PAW DFT in our DFT code, with a cutoff of 570 eV (around which the plane waves fade out), the Γ point alone, Gaussian smearing of 0.02 eV and a dipole correction. Each gas is one molecule in a box, at the same cutoff. Structures were converged on r²SCAN+rVV10's own forces, to 0.03 eV/Å unless a doubt says otherwise, by our optimiser, in which a learned potential only chooses the next point. Each energy is then a single point with a search for lower electronic states, magnetic ones included. The values in HSE06-D3(BJ), rev-vdW-DF2, RPBE and ωB97M-V are such single points on r²SCAN+rVV10's structures, and not those methods' own minima or saddles. RPBE has no dispersion term, so can put a state that dispersion binds, as it does a large adsorbed molecule, far too high.", "search": "Each changed surface was searched with the potential PET-MAD-S 1.6, learned from r²SCAN without spin, with D3(BJ) added, in 144 to 480 relaxations from random starts, short hot dynamics, ligands placed anew and hops of anions. Only forms in which every ligand is whole and bonded to the reacting atom, and no other metal atom has moved by over 1.6 Å, were counted. Those counts include a deeper search, from new starts and with more moves of anions, for the surface without its Al atom and 3 F. The vacancy was also searched without the limit on moves, which gained 0.1 eV at most. Molecules' shapes and spins were searched with the learned potential OrbMol-v2. DFT relaxed the lowest one or few of each, and its own lowest is given. A lower form may exist."}, "known_errors": ["This sort of step hasn't been checked against measurements on surfaces.", "A search with twice the effort and another seed led DFT to a form of one of the changed surfaces over 0.1 eV lower in 11 of 46 repeated cases (by up to 1.33 eV). Those repeats were made without any deeper search. On halides, slabs with 1.5 to 2.1 times the atoms changed 12 cases' energies by 0.076 eV on average (2.1% of their mean size), and by at most 0.22. VASP, on the same structures and where it found the same total moments, changed 26 cases' energies by 0.035 eV on average (1.3% of their mean size), and by at most 0.18. A finer k-mesh changed 24 cases' energies by 0.007 eV on average (0.2% of their mean size), and by at most 0.08.", "With two or more ligands on the atom, one search alone can miss a far lower form. ", "Molecules and crystals passed our check of the changes between like cases, against measured or tabulated enthalpies, which include the vibrations that these energies lack. r²SCAN+rVV10's mean errors, with their shares of the enthalpies' mean size, were 0.17 eV (5%) for 19 sublimations of halides, 0.10 eV (9%) for 13 gaseous dimers and adducts, 0.31 eV (33%) for 9 gas reactions that each exchange two to four F for Cl (half of it from InF₃ alone) and 0.33 eV (35%) for 4 reactions that form gaseous acetylacetonates. In the first two groups its values mostly lie above the enthalpies. On r²SCAN+rVV10's structures the four shares were 4, 8, 50 and 52% in HSE06-D3(BJ); 11, 10, 39 and 46% in rev-vdW-DF2; 43, 42, 41 and 53% in RPBE; 4, 5, 35 and 24% in ωB97M-V.", "Energies are electronic ones, extrapolated to no smearing, with no zero-point, thermal or entropy terms and no spin–orbit coupling. They hold for this slab and coverage, and the slab's size wasn't varied for this case.", "These are differences between minima. No barrier was calculated, nor any decomposition of the ligands, and each gas is the one written molecule, though some would condense or form larger ones."], "doubts": ["Its metal atoms are sixfold, under a closed layer of bridging F, so it's probably far less reactive than a rough fluorinated surface."], "values": [{"quantity": "energy to take up the last ligand", "definition": "[the starting surface] + TMEDA → [the surface with 1 TMEDA on its Al atom]", "eV": {"r²SCAN+rVV10": -0.46, "HSE06-D3(BJ)": -0.35, "rev-vdW-DF2": -0.45, "RPBE": 0.73, "ωB97M-V": -0.62}, "agreement": "The 4 methods with dispersion agree on the sign, and span 0.27 eV, or 59% of r²SCAN+rVV10's value. RPBE, without dispersion, has the opposite sign to r²SCAN+rVV10."}, {"quantity": "energy for the atom to leave with its ligands", "definition": "[the surface with 1 TMEDA on its Al atom] → [the surface without its Al atom and 3 F] + AlF₃(TMEDA)", "eV": {"r²SCAN+rVV10": 3.01, "HSE06-D3(BJ)": 2.84, "rev-vdW-DF2": 2.46, "RPBE": 0.4, "ωB97M-V": 3.05}, "agreement": "The 4 methods with dispersion agree on the sign, and span 0.59 eV, or 20% of r²SCAN+rVV10's value. RPBE, without dispersion, has the same sign as r²SCAN+rVV10."}, {"quantity": "energy for the atom to leave as its plain halide", "definition": "[the starting surface] → [the surface without its Al atom and 3 F] + AlF₃", "eV": {"r²SCAN+rVV10": 4.86, "HSE06-D3(BJ)": 4.6, "rev-vdW-DF2": 4.01, "RPBE": 2.45, "ωB97M-V": 4.67}, "agreement": "The 4 methods with dispersion agree on the sign, and span 0.85 eV, or 17% of r²SCAN+rVV10's value. RPBE, without dispersion, has the same sign as r²SCAN+rVV10."}, {"quantity": "energy of the whole removal from this site", "definition": "[the starting surface] + TMEDA → [the surface without its Al atom and 3 F] + AlF₃(TMEDA)", "eV": {"r²SCAN+rVV10": 2.55, "HSE06-D3(BJ)": 2.49, "rev-vdW-DF2": 2.01, "RPBE": 1.13, "ωB97M-V": 2.43}, "agreement": "The 4 methods with dispersion agree on the sign, and span 0.54 eV, or 21% of r²SCAN+rVV10's value. RPBE, without dispersion, has the same sign as r²SCAN+rVV10."}], "notes": ["In the search for the surface with 1 TMEDA on its Al atom, the learned potential met a form 0.27 eV below its own lowest, in which a ligand was no longer bonded to the reacting atom, and which DFT didn't calculate. That form was passed over, so the state may be metastable.", "With 1 TMEDA, the Al atom has moved 1.8 Å from its site, and is already partly removed."], "states": {"about": "All of these are r²SCAN+rVV10's, unless a key names another method. An atom's number is its place in the cell, and a bonded neighbour is any atom within about 1.3 times the sum of the covalent radii. A slab's gap and edges are those of the whole thin slab at its k-points, surface states and underside included, so they aren't the material's own. Where a molecule has no bound empty level, its LUMO is a state of its box. The dipole is the whole cell's, and is positive where its positive end is on top. Numbers differ from state to state. Positions are those of the reacting atom, its ligands and their bonded neighbours, or of the atoms around a vacancy, with the vacuum along +z.", "each": [{"state": "the starting surface", "formula": "Al₄₂O₄₂F₄₂", "bonded_neighbours_Å": {"Al104": "F113 1.76, F116 1.76, F120 1.76, O79 1.92, O74 1.92, O73 1.92"}, "bonds_that_tie_it_to_the_surface_Å": {"Al104": [1.76, 1.76, 1.76, 1.92, 1.92, 1.92]}, "bader_charges_e": {"Al104": 2.62}, "gap_eV": {"r²SCAN+rVV10": 7.71, "HSE06-D3(BJ)": 8.7}, "band_edges_from_the_vacuum_eV": {"r²SCAN+rVV10": {"highest_filled": -9.32, "lowest_empty": -1.61}, "HSE06-D3(BJ)": {"highest_filled": -10.19, "lowest_empty": -1.5}}, "dipole_e_Å": -0.04, "positions_Å": "O73 1.11 0.96 10.24; O74 0.28 -1.44 10.24; O79 -1.39 0.48 10.24; Al104 0.00 0.00 11.48; F113 1.52 -0.31 12.31; F116 -1.03 -1.15 12.31; F120 -0.49 1.47 12.31"}, {"state": "the surface with 1 TMEDA on its Al atom", "formula": "Al₄₂C₆H₁₆N₂O₄₂F₄₂", "bonded_neighbours_Å": {"Al104": "F116 1.71, F113 1.71, F120 1.75, N132 2.09, N127 2.14"}, "bonds_that_tie_it_to_the_surface_Å": {"Al104": [1.71, 1.71, 1.75]}, "ligands'_bonds_to_metal_atoms_Å": ["TMEDA: N127–Al104 2.14, N132–Al104 2.09"], "rise_from_its_starting_place_Å": 1.81, "bader_charges_e": {"Al104": 2.6, "N127": -1.18, "N132": -1.2, "sum over the ligands": 0.13}, "gap_eV": {"r²SCAN+rVV10": 5.31, "HSE06-D3(BJ)": 5.92}, "band_edges_from_the_vacuum_eV": {"r²SCAN+rVV10": {"highest_filled": -5.42, "lowest_empty": -0.11}, "HSE06-D3(BJ)": {"highest_filled": -6.31, "lowest_empty": -0.4}}, "dipole_e_Å": 2.43, "positions_Å": "Al104 0.00 -0.01 13.29; F113 1.52 -0.24 12.54; F116 -1.08 -1.13 12.56; F120 -0.46 1.41 12.38; N127 0.61 -1.34 14.86; C128 -0.49 -2.32 15.10; C129 1.87 -2.09 14.63; C130 0.82 -0.52 16.07; C131 -0.31 0.45 16.21; N132 -0.45 1.19 14.93; C133 -1.80 1.81 14.93; C134 0.57 2.28 14.87; H135 -0.54 -3.01 14.27; H136 -0.28 -2.87 16.03; H137 -1.45 -1.82 15.18; H138 1.76 -2.76 13.79; H139 2.10 -2.67 15.53; H140 2.68 -1.39 14.43; H141 1.78 0.00 15.95; H142 0.90 -1.17 16.95; H143 -0.14 1.16 17.03; H144 -1.24 -0.07 16.40; H145 -1.90 2.48 14.09; H146 -2.56 1.03 14.86; H147 -1.93 2.37 15.87; H148 0.45 2.93 15.75; H149 1.58 1.87 14.85; H150 0.42 2.87 13.97"}, {"state": "TMEDA", "formula": "C₆H₁₆N₂", "bader_charges_e": {"N6": -1.03}}, {"state": "the surface without its Al atom and 3 F", "formula": "Al₄₁O₄₂F₃₉", "bonded_neighbours_Å": {"O74": "Al96 1.75, Al70 1.79, Al62 1.88", "O79": "Al92 1.75, Al69 1.79, Al62 1.88", "O73": "Al95 1.75, Al67 1.79, Al62 1.88", "Al96": "O74 1.75, O78 1.82, O83 1.86, F112 1.85, F118 1.86", "Al92": "O79 1.75, O76 1.82, O82 1.86, F106 1.85, F116 1.86", "Al95": "O73 1.75, O81 1.82, O88 1.86, F115 1.85, F111 1.86", "F116": "Al103 1.78, Al92 1.86", "F111": "Al99 1.78, Al95 1.86"}, "gap_eV": {"r²SCAN+rVV10": 6.72, "HSE06-D3(BJ)": 7.78}, "dipole_e_Å": 0.28, "positions_Å": "O73 7.45 11.89 10.23; O74 6.58 9.39 10.23; O79 4.84 11.39 10.23; Al92 4.46 12.93 10.98; Al95 8.96 11.46 10.98; Al96 5.44 8.29 10.98; F111 8.82 12.80 12.26; F116 3.37 12.13 12.26"}, {"state": "AlF₃(TMEDA)", "formula": "AlC₆H₁₆N₂F₃", "bonded_neighbours_Å": {"Al1": "F4 1.68, F3 1.68, F2 1.70, N10 2.12, N5 2.21"}, "bader_charges_e": {"Al1": 2.59, "F2": -0.89, "F3": -0.89, "F4": -0.89, "N5": -1.13, "N10": -1.16}, "homo_lumo_gap_eV": {"r²SCAN+rVV10": 6.39, "HSE06-D3(BJ)": 6.82}, "positions_Å": "Al1 7.88 9.13 7.67; F2 7.54 10.26 6.46; F3 9.20 8.25 7.08; F4 6.36 8.44 7.88; N5 8.30 8.18 9.62; C6 7.18 8.33 10.56; C7 8.55 6.74 9.42; C8 9.51 8.85 10.11; C9 9.30 10.34 10.05; N10 8.84 10.71 8.69; C11 10.01 11.03 7.83; C12 7.97 11.91 8.75; H13 7.45 7.96 11.56; H14 6.87 9.38 10.64; H15 6.33 7.78 10.17; H16 9.39 6.62 8.74; H17 7.66 6.30 8.97; H18 8.76 6.25 10.37; H19 10.33 8.55 9.46; H20 9.76 8.54 11.14; H21 10.22 10.89 10.30; H22 8.54 10.65 10.77; H23 9.66 11.21 6.82; H24 10.53 11.91 8.23; H25 10.68 10.17 7.81; H26 8.50 12.74 9.22; H27 7.67 12.17 7.74; H28 7.07 11.68 9.33"}, {"state": "AlF₃", "formula": "AlF₃", "bonded_neighbours_Å": {"Al1": "F4 1.63, F3 1.63, F2 1.63"}, "bader_charges_e": {"Al1": 2.6, "F4": -0.87}}]}, "run_times": ["r²SCAN+rVV10 relaxation in our DFT code, with the learned potential PET-MAD choosing the steps, 4 runs (122 to 150 atoms): 31 to 129 s each on 16 vCPUs (AMD EPYC, Intel Xeon).", "r²SCAN+rVV10 single point in our DFT code, with a search for lower electronic states, 4 runs (122 to 150 atoms): 44 to 105 s each on 16 vCPUs (AMD EPYC, Intel Xeon).", "search for low forms with the learned potential PET-MAD and D3(BJ), 5 runs (122 to 150 atoms): 1,740 to 4,270 s each on 16 vCPUs (AMD EPYC, Intel Xeon).", "search for low forms with the learned potential PET-MAD and D3(BJ) (126 atoms): 1,660 s on 32 vCPUs (Intel Xeon).", "rev-vdW-DF2 single point in our DFT code, with a search for lower electronic states, 4 runs (122 to 150 atoms): 33 to 85 s each on 16 vCPUs (AMD EPYC, Intel Xeon).", "RPBE single point in our DFT code, with a search for lower electronic states, 4 runs (122 to 150 atoms): 27 to 44 s each on 16 vCPUs (AMD EPYC).", "HSE06-D3(BJ) single point in our DFT code, with a search for lower electronic states, 3 runs (122 to 126 atoms): 11 to 13 s each on one H200.", "ωB97M-V single point in our DFT code, with a search for lower electronic states, 3 runs (122 to 126 atoms): 25 to 26 s each on one H200.", "HSE06-D3(BJ) single point in our DFT code, with a search for lower electronic states (150 atoms): 311 s on 16 vCPUs (AMD EPYC).", "ωB97M-V single point in our DFT code, with a search for lower electronic states (150 atoms): 705 s on 16 vCPUs (Intel Xeon).", "search for a molecule's low forms with the learned potential OrbMol-v2, 3 runs (4 to 28 atoms): 21 to 60 s each on 8 vCPUs (AMD EPYC, Intel Xeon).", "r²SCAN+rVV10 relaxation of a molecule in our DFT code, with the learned potential OrbMol-v2 choosing the steps, 3 runs (4 to 28 atoms): 13 to 97 s each on 16 vCPUs (AMD EPYC, Intel Xeon).", "r²SCAN+rVV10 single point of a molecule in our DFT code, with a search for lower electronic states, 2 runs (4 to 24 atoms): 29 to 62 s each on 8 vCPUs (AMD EPYC).", "rev-vdW-DF2 single point of a molecule in our DFT code, with a search for lower electronic states, 2 runs (4 to 24 atoms): 18 to 32 s each on 8 vCPUs (AMD EPYC).", "RPBE single point of a molecule in our DFT code, with a search for lower electronic states, 2 runs (4 to 24 atoms): 10 to 18 s each on 8 vCPUs (AMD EPYC).", "HSE06-D3(BJ) single point of a molecule in our DFT code, with a search for lower electronic states, 2 runs (24 to 28 atoms): 10 to 14 s each on one H200.", "ωB97M-V single point of a molecule in our DFT code, with a search for lower electronic states, 2 runs (24 to 28 atoms): 17 to 26 s each on one H200.", "r²SCAN+rVV10 single point of a molecule in our DFT code, with a search for lower electronic states (28 atoms): 90 s on 16 vCPUs (Intel Xeon).", "rev-vdW-DF2 single point of a molecule in our DFT code, with a search for lower electronic states (28 atoms): 30 s on 16 vCPUs (AMD EPYC).", "RPBE single point of a molecule in our DFT code, with a search for lower electronic states (28 atoms): 31 s on 16 vCPUs (AMD EPYC).", "HSE06-D3(BJ) single point of a molecule in our DFT code, with a search for lower electronic states (4 atoms): 20 s on 8 vCPUs (AMD EPYC).", "ωB97M-V single point of a molecule in our DFT code, with a search for lower electronic states (4 atoms): 63 s on 8 vCPUs (AMD EPYC)."]}